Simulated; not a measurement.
{"material": "P4mm PbTiO₃(100) on I4/mmm KrF₂(101)", "family": "junctions of semiconductors and insulators", "design": {"substrate": "KrF2", "film": "PbTiO3", "fit": 1}, "method": "One abrupt interface between two stoichiometric slabs in vacuum, at 0 K, with the film strained to the substrate. Indices are on the axes of each space group's standard setting. Each crystal was relaxed beforehand in r²SCAN+rVV10 in VASP. The learned potential PET-MAD ranked its faces and endings, and with D3 chose the arrangement, and but for magnetic metals and some other magnets set the film's thinning and inner displacements and each slab's far face, which DFT holds as they are. r²SCAN+rVV10 in our DFT code (PAW, 480 eV, dipole correction) relaxed up to 6 Å on each side of the interface, and the same atoms of each slab alone, for up to three pairs of endings. The values are those of the pair with the highest work of separation less the cost of its two cuts, which is the potential's less what the bare slabs gain in DFT. Band edges are those of the unstrained bulk crystals in HSE06, plus any spin–orbit shift from r²SCAN in VASP, lined up by the atoms' potentials in each slab's middle, and followed to the interface along any field there.", "check_against_measurements": {"summary": "The valence offsets were compared with published measurements on 103 pairs, whatever face was measured, and the conduction offsets on 40, many of them derived from measured gaps. They were 0.91 and 0.93 eV off (root mean square). Half of the valence offsets were within 0.38 eV, but 19 missed by over 1 eV, and the worst by 3.9 eV. Sorted afterwards, those with a face that is said to be made neutral by a partly filled plane, or with a warning of a field, did no better than predicting no change, and those with a gap of over 6 eV were about 1.2 eV off. The work and the dipole are unchecked. About a fifth of the library was added after this comparison: most of its magnets, ordered alloys and semimetals, every crystal of over 24 atoms, and those with Pr, Nd or a noble gas.", "properties": {"valence offset": {"bar": "missed, with a mean error in a change of 0.92 eV, against a bar of 0.35 and 1.76 for predicting no change", "least_change_taken_as_resolved": "0.95 eV"}, "conduction offset": {"bar": "missed, with a mean error in a change of 0.70 eV, against a bar of 0.35 and 1.42 for predicting no change", "least_change_taken_as_resolved": "0.95 eV"}}}, "known_limit": "Our DFT code often warns that a k-mesh, which is shifted off Γ, lacks the crystal's symmetry. For 107 bulk crystals with that warning, the HSE06 gaps were within 0.1 eV of VASP's. Its effect on the slabs is untested.", "warnings": ["Nothing tests how far the two crystals would react in time, or whether this interface could be grown. Other faces, endings or oxygen contents can give very different values."], "caution": "Some of these results are doubtful; see the notes after them.", "substrate": {"formula": "KrF2", "space_group": "I4/mmm", "lattice_lengths_A": [4.014, 4.014, 6.481], "face": "(101)", "cells_in_the_ending": 1, "outer_planes_before_relaxing": "F, Kr at 1.0 Å, F at 2.0 Å", "on_the_relaxed_bare_face": "each element's outermost atom lies at a depth of 0.0 Å for F and 1.0 Å for Kr", "hse06_gap_eV": 4.64, "r2scan_rvv10_gap_without_spin_orbit_coupling_eV": 3.28, "spin_orbit_coupling_included": true, "bare_ionisation_energy_eV": 9.99, "bare_electron_affinity_eV": 5.35}, "film": {"formula": "PbTiO3", "space_group": "P4mm", "lattice_lengths_A": [3.895, 3.895, 4.133], "face": "(100)", "cells_in_the_ending": 1, "outer_planes_before_relaxing": "TiO₂, PbO at 1.9 Å", "on_the_relaxed_bare_face": "each element's outermost atom lies at a depth of 0.0 Å for O, 0.3 Å for Ti and 1.9 Å for Pb", "note": "The lattice lengths are the unstrained crystal's, and the bare levels the strained film's.", "hse06_gap_eV": 2.86, "r2scan_rvv10_gap_without_spin_orbit_coupling_eV": 2.0, "spin_orbit_coupling_included": true, "bare_ionisation_energy_eV": 6.28, "bare_electron_affinity_eV": 3.42}, "fit": "2 cells of PbTiO₃(100) on 2 of KrF₂(101), with [001] along [010], in 30.6 Å² and 86 atoms; the film is strained by −2.1% and −2.9% in the plane and +2.2% along its normal", "values": {"valence_offset_eV": 1.3, "conduction_offset_eV": -0.49, "work_of_separation_J_per_m2": 0.99, "shortest_distance_across_A": 1.78, "interface_dipole_eV": -2.41, "alignment": "straddling (type I), with the lower conduction edge in PbTiO₃ and the higher valence edge in PbTiO₃"}, "standard_errors": {"valence_offset_eV": 0.13, "conduction_offset_eV": 0.13, "interface_dipole_eV": 0.76, "shortest_distance_across_A": 0.19}, "definitions": {"valence_offset_eV": "The film's valence edge less the substrate's.", "conduction_offset_eV": "The film's conduction edge less the substrate's.", "work_of_separation_J_per_m2": "The energy to part the interface into two relaxed slabs, with the film still strained.", "shortest_distance_across_A": "The shortest distance between an atom of the substrate and one of the film.", "interface_dipole_eV": "How far joining raises the film's levels against the substrate's, from where a common vacuum level puts them.", "standard_errors": "Rough allowances for tied endings, a field in a slab, charge in r²SCAN's bands or a semimetal's gap on the k-mesh. They aren't statistical, and leave out the method's own error."}, "search": ["the learned potential PET-MAD, with D3's dispersion, relaxed 32 placings of 2 pairs of endings, and has a work of separation of 1.51 J/m² for this one", "KrF₂ ends, before relaxing and in one cell of its face, in F, Kr at 1.0 Å, F at 2.0 Å", "PbTiO₃ ends, before relaxing and in one cell of its face, in TiO₂, PbO at 1.9 Å"], "other_endings": ["in the same DFT with PbTiO₃ ending in PbO, TiO₂ at 1.9 Å, which ranks 0.00 J/m² behind: valence offset +1.04 eV, conduction offset −0.74 eV, dipole −3.94 eV and work of separation 0.99 J/m², with a bare ionisation energy of 5.02 eV for PbTiO₃ and Pb–F nearest across (its joined cell's furthest atom, of F, moved 1.91 Å; less sure, for a rearranged joined cell and the start of a reaction or of mixing)", "another pair of endings ties with the first, in this ranking or in the potential's alone, so its values could have come first"], "bonding": "shortest distance across 1.78 Å (Ti–F, the film's atom first); contacts within 1.17 times their covalent radii and 0.7 Å of both atoms' shortest: Ti–F 6.5 per nm² at 1.78–1.98 Å", "structure": {"cell_A": [[4.014, 0.0, 0.0], [0.0, 7.624, 0.0], [0.0, 0.0, 56.0]], "symbols": "F Kr F F Kr F F Kr F F Kr F F Kr F F Kr F F Kr F F Kr F F Kr F F Kr F F Kr F F Kr F Pb O Ti O O Pb O Ti O O Pb O Ti O O Pb O Ti O O Pb O Ti O O Pb O Ti O O Pb O Ti O O Pb O Ti O O Pb O Ti O O Pb O Ti O O", "substrate_atoms": 36, "positions_from_the_learned_potential_A": [[1.99, 2.05, 7.59], [1.99, 0.51, 8.72], [4.0, 2.77, 9.83], [4.01, 0.58, 11.38], [2.0, 2.87, 12.52], [2.01, 1.35, 13.68], [4.01, 2.91, 15.07], [4.01, 1.28, 16.08], [2.01, 3.47, 17.09], [2.01, 1.21, 18.48], [4.01, 3.4, 19.49], [0.0, 1.77, 20.5], [2.01, 3.33, 21.9], [1.94, 1.81, 23.05], [1.87, 0.25, 24.11], [3.84, 2.19, 25.58], [3.72, 7.36, 26.45], [0.88, 1.79, 28.62], [4.0, 5.86, 7.59], [4.0, 4.32, 8.72], [1.99, 6.59, 9.83], [2.0, 4.39, 11.38], [4.01, 6.68, 12.52], [0.0, 5.16, 13.68], [2.01, 6.72, 15.07], [2.01, 5.1, 16.08], [0.0, 7.28, 17.09], [4.01, 5.03, 18.48], [2.01, 7.21, 19.49], [2.01, 5.58, 20.5], [4.01, 7.14, 21.9], [0.03, 5.61, 23.05], [0.09, 4.1, 24.21], [2.6, 4.57, 26.5], [1.81, 3.22, 27.44], [0.77, 5.65, 28.66], [2.39, 3.75, 48.41], [0.97, 1.85, 48.41], [0.68, 1.84, 46.52], [2.91, 1.86, 46.51], [1.01, 3.75, 46.5], [2.55, 3.72, 44.46], [0.95, 1.86, 44.48], [0.69, 1.81, 42.51], [2.92, 1.9, 42.52], [0.98, 3.76, 42.51], [2.57, 3.68, 40.52], [0.94, 1.87, 40.52], [0.69, 1.81, 38.53], [2.92, 1.9, 38.54], [0.98, 3.76, 38.53], [2.57, 3.68, 36.54], [0.94, 1.87, 36.54], [0.69, 1.83, 34.49], [2.92, 1.86, 34.62], [0.97, 3.75, 34.65], [2.6, 3.79, 32.38], [0.88, 1.86, 32.59], [0.63, 1.84, 30.64], [2.87, 1.85, 30.69], [0.87, 3.75, 30.68], [2.39, 7.56, 48.41], [0.97, 5.66, 48.41], [0.68, 5.66, 46.52], [2.91, 5.67, 46.51], [1.01, 7.57, 46.5], [2.55, 7.53, 44.46], [0.95, 5.67, 44.48], [0.69, 5.62, 42.51], [2.92, 5.71, 42.52], [0.98, 7.57, 42.51], [2.57, 7.49, 40.52], [0.94, 5.68, 40.52], [0.69, 5.62, 38.53], [2.92, 5.71, 38.54], [0.98, 7.57, 38.53], [2.57, 7.49, 36.54], [0.94, 5.68, 36.54], [0.69, 5.64, 34.48], [2.91, 5.67, 34.62], [0.97, 7.57, 34.64], [2.61, 7.49, 32.37], [0.89, 5.65, 32.62], [0.63, 5.65, 30.45], [2.86, 5.65, 30.72], [0.86, 7.56, 30.72]], "relaxed_positions_A": [[1.99, 2.05, 7.59], [1.99, 0.51, 8.72], [4.0, 2.77, 9.83], [4.01, 0.58, 11.38], [2.0, 2.87, 12.52], [2.01, 1.35, 13.68], [4.01, 2.91, 15.07], [4.01, 1.28, 16.08], [2.01, 3.47, 17.09], [2.01, 1.21, 18.48], [4.01, 3.4, 19.49], [0.0, 1.77, 20.5], [2.01, 3.33, 21.9], [1.96, 1.74, 22.95], [1.91, 0.12, 23.95], [3.89, 1.97, 25.64], [3.61, 7.29, 26.4], [0.86, 1.75, 28.51], [4.0, 5.86, 7.59], [4.0, 4.32, 8.72], [1.99, 6.59, 9.83], [2.0, 4.39, 11.38], [4.01, 6.68, 12.52], [0.0, 5.16, 13.68], [2.01, 6.72, 15.07], [2.01, 5.1, 16.08], [0.0, 7.28, 17.09], [4.01, 5.03, 18.48], [2.01, 7.21, 19.49], [2.01, 5.58, 20.5], [4.01, 7.14, 21.9], [0.03, 5.56, 22.95], [0.08, 3.98, 24.01], [2.78, 4.4, 26.39], [1.9, 3.11, 27.32], [0.82, 5.59, 28.54], [2.43, 3.7, 48.26], [1.01, 1.8, 48.26], [0.71, 1.8, 46.37], [2.94, 1.81, 46.36], [1.04, 3.71, 46.35], [2.59, 3.67, 44.31], [0.99, 1.81, 44.33], [0.73, 1.76, 42.36], [2.95, 1.86, 42.37], [1.01, 3.71, 42.36], [2.6, 3.63, 40.37], [0.98, 1.82, 40.37], [0.73, 1.76, 38.38], [2.95, 1.86, 38.39], [1.01, 3.71, 38.38], [2.6, 3.63, 36.39], [0.98, 1.82, 36.39], [0.73, 1.78, 34.38], [2.95, 1.81, 34.44], [1.02, 3.7, 34.48], [2.56, 3.74, 32.25], [0.96, 1.82, 32.46], [0.66, 1.79, 30.48], [2.9, 1.8, 30.59], [0.91, 3.7, 30.56], [2.43, 7.51, 48.26], [1.01, 5.61, 48.26], [0.71, 5.61, 46.37], [2.94, 5.62, 46.36], [1.04, 7.52, 46.35], [2.59, 7.48, 44.31], [0.99, 5.62, 44.33], [0.73, 5.57, 42.36], [2.95, 5.67, 42.37], [1.01, 7.53, 42.36], [2.6, 7.44, 40.37], [0.98, 5.63, 40.37], [0.73, 5.57, 38.38], [2.95, 5.67, 38.39], [1.01, 7.53, 38.38], [2.6, 7.44, 36.39], [0.98, 5.63, 36.39], [0.73, 5.59, 34.38], [2.94, 5.61, 34.45], [1.01, 7.52, 34.46], [2.59, 7.45, 32.27], [0.96, 5.58, 32.49], [0.68, 5.6, 30.31], [2.89, 5.59, 30.63], [0.89, 7.51, 30.61]], "largest_force_eV_per_A": 0.073}, "notes_on_the_results": {"warnings": ["The slab of PbTiO₃ carries a field, by which its levels are put 0.26 eV higher at the interface than in its middle. The values are less sure for that.", "The joined cell has next to no gap in r²SCAN, so the offsets depend on how the states there are filled.", "The joined cell has rearranged, moving an atom of F in KrF₂ by 1.7 Å, and another search could end elsewhere.", "The crystals have begun to react or mix, and the values include that. These atoms have lost at least half of their shortest bonds to their own crystal, and are bonded to the other: 1 F of KrF₂ (from Kr to Ti).", "KrF₂ relaxed to a volume 8% under that of the measured structure from which it started."]}, "run_times": ["structure search with the learned potential PET-MAD and D3 (86 atoms): 250 s on 16 vCPUs (AMD EPYC).", "r²SCAN+rVV10 potentials and edges of a bulk crystal in our DFT code, 2 runs (3 to 5 atoms): 4 s each on 16 vCPUs (AMD EPYC).", "HSE06 band edges of a bulk crystal in our DFT code, 2 runs (3 to 5 atoms): 5 to 10 s each on 16 vCPUs (AMD EPYC).", "r²SCAN+rVV10 relaxation of a slab in our DFT code, 6 runs (36 to 86 atoms): 38 to 458 s each on 16 vCPUs (AMD EPYC).", "r²SCAN+rVV10 single point of a slab in our DFT code, 5 runs (36 to 86 atoms): 24 to 152 s each on 16 vCPUs (AMD EPYC, Intel Xeon)."]}